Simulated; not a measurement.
{"title": "Fe dissolved in NbSi₂", "series": ["Fe in silicides, between the sites", "Fe in silicides, on a metal's site", "Fe in silicides, on a non-metal's site", "Guests in NbSi₂, between the sites", "Guests in NbSi₂, on the Nb site", "Guests in NbSi₂, on the Si site"], "method": "Plane-wave PAW DFT in our DFT code, in a neutral periodic cell of the ideal crystal, of fixed size, at 0 K, with no zero-point energy or spin–orbit coupling. The learned potential PET-OMat-S 1.0 proposed starting structures, and gives none of the values. r²SCAN relaxed them with quicker settings: a 2×2×2 k-mesh, a smearing of 0.2 eV, coarser grids, larger cores for a host's late metals, and plane waves that fade out around 390 eV. r²SCAN's energies are single points at those structures, on a 5×5×5 mesh (interpolated from a coarser one) with that cutoff at 510 eV and a search for lower electronic and magnetic states, and are extrapolated from a smearing of 0.1 eV to none. PBEsol, RPBE and optB86b-vdW gave single points on the coarse mesh, with spin only where r²SCAN has moments and with those structures stretched to each one's own lattice, and take r²SCAN's correction for the mesh.", "definitions": "A solution energy is that of putting one guest atom in the crystal, and is positive where that costs energy. The guest comes from body-centred cubic Fe, whose atoms' moments, in μB, are 2.6 in r²SCAN, 2.1 in PBEsol, 2.2 in RPBE and 2.1 in optB86b-vdW. A removed host atom goes to a reservoir at either of two limits. Each is where the host meets that pure element (body-centred cubic Nb; diamond-cubic Si) or, if that comes first, where the other element's vacancies cost nothing. Each method has its own limits, which are named as in r²SCAN. These are outer bounds, which ignore antisites, the host's other compounds and any that the guest would form. A relaxation volume is by how much the defect would swell the crystal at a fixed shape (which the bulk modulus also assumes), from the cell's pressure. The strain energy is roughly what that swelling would take off the solution energy, and hasn't been taken off. A route's highest saddle includes the making of any vacancy, and so is its activation energy in equilibrium, along its easiest direction. Routes and sites that aren't listed aren't compared, and may be lower.", "known_errors": "These solution energies haven't been checked against measurements. Interstitials' barriers in compounds haven't been checked against measurements. In compounds, activation energies were on average 51% off the measured ones, and 9 of 10 were too high. That misses our mark for the values. In tests, a final mesh 1.6 times as dense moved 9 solution energies by 0.03 eV on average (0.9% of their size, and 0.06 eV at most). Cells of twice the size moved 15 solution energies by 0.05 eV on average (1.4% of their size, and 0.19 eV at most). VASP in our DFT code's place moved 9 solution energies by 0.01 eV on average (0.3% of their size, and 0.03 eV at most).", "doubts": ["Some of these results are doubtful; see the notes after them."], "host": {"name": "NbSi₂", "structure": "CrSi₂ type", "space_group": "P6_222 (180)", "r²SCAN lattice constants, Å": [4.795, 4.795, 6.582], "r²SCAN bulk modulus, GPa": 185, "supercell": "162 sites, at least 13.16 Å from their images", "formation energy, eV per atom": {"r²SCAN": -0.53, "PBEsol": -0.66, "RPBE": -0.53, "optB86b-vdW": -0.53}, "r²SCAN mean Bader charges, e": {"Nb": 0.9, "Si": -0.45}, "r²SCAN chemical potentials, in eV from the pure elements'": {"Nb-rich": {"Nb": 0.0, "Si": -0.8}, "Si-rich": {"Nb": -1.6, "Si": 0.0}}}, "sites": {"on the Nb site": {"solution energy, eV": {"against pure Nb": {"r²SCAN": 2.41, "PBEsol": 1.78, "RPBE": 1.87, "optB86b-vdW": 1.84}, "Nb-rich": {"r²SCAN": 2.41, "PBEsol": 1.78, "RPBE": 1.87, "optB86b-vdW": 1.84}, "Si-rich": {"r²SCAN": 0.8, "PBEsol": -0.2, "RPBE": 0.29, "optB86b-vdW": 0.25}}, "agreement": "r²SCAN, PBEsol, RPBE and optB86b-vdW put its value against pure Nb from 1.78 to 2.41 eV, a spread of 26% of r²SCAN's value.", "in r²SCAN": {"guest's nearest atoms' distances, Å": {"Si": [2.55, 2.55, 2.55, 2.55, 2.7, 2.7, 2.7, 2.7, 2.86, 2.86], "Nb": [3.25, 3.25, 3.25, 3.26]}, "guest's Bader charge, e": 0.25, "guest's Bader volume, Å³": 11.9, "guest's moment, μB": 2.2, "relaxation volume, Å³": -6.2, "guest's moment in the other methods, μB": {"PBEsol": 0.0, "RPBE": 0.92, "optB86b-vdW": 0.0}, "those distances in the perfect crystal, Å": {"Si": [2.61, 2.61, 2.61, 2.61, 2.74, 2.74, 2.74, 2.74, 2.84, 2.84], "Nb": [3.25, 3.25, 3.25, 3.25]}, "guest's distance from the site, Å": 0.0, "largest move of a host atom, Å": 0.08, "strain energy of the fixed cell, eV": 0.01, "atoms around the guest (x y z from it, Å)": "Si -1.19 0.64 -2.16; Si 1.19 -0.64 -2.16; Si 1.19 0.64 2.16; Si -1.19 -0.64 2.16; Si -2.36 1.31 0.01; Si 2.36 1.31 -0.01; Si 2.36 -1.31 0.01; Si -2.36 -1.31 -0.01; Si 0.00 2.86 0.00; Si 0.00 -2.86 0.00; Nb 1.20 2.08 -2.20; Nb -1.20 -2.08 -2.20; Nb -1.20 2.08 2.20; Nb 1.20 -2.08 2.20"}}, "on the Si site": {"solution energy, eV": {"against pure Si": {"r²SCAN": 1.48, "PBEsol": 1.76, "RPBE": 1.41, "optB86b-vdW": 1.53}, "Nb-rich": {"r²SCAN": 0.68, "PBEsol": 0.77, "RPBE": 0.62, "optB86b-vdW": 0.73}, "Si-rich": {"r²SCAN": 1.48, "PBEsol": 1.76, "RPBE": 1.41, "optB86b-vdW": 1.53}}, "agreement": "r²SCAN, PBEsol, RPBE and optB86b-vdW put its value against pure Si from 1.41 to 1.76 eV, a spread of 24% of r²SCAN's value.", "in r²SCAN": {"guest's nearest atoms' distances, Å": {"Si": [2.56, 2.56, 2.67, 2.68, 2.68, 3.21, 3.21, 3.22, 3.23], "Nb": [2.65, 2.65, 2.75, 2.81, 2.82]}, "guest's Bader charge, e": 0.08, "guest's Bader volume, Å³": 12.2, "guest's moment, μB": 2.87, "relaxation volume, Å³": 1.9, "those distances in the perfect crystal, Å": {"Si": [2.56, 2.56, 2.63, 2.84, 2.84, 3.16, 3.16], "Nb": [2.61, 2.61, 2.74, 2.74, 2.84]}, "guest's distance from the site, Å": 0.12, "largest move of a host atom, Å": 0.09, "strain energy of the fixed cell, eV": 0.0, "atoms around the guest (x y z from it, Å)": "Si -1.22 0.59 2.17; Si -0.10 -1.35 -2.17; Nb 1.16 -0.74 2.26; Nb -0.06 1.38 -2.26; Si -2.32 -1.34 0.00; Si 2.33 -1.34 -0.01; Si 0.01 2.68 0.01; Nb 2.38 1.38 0.00; Nb -0.04 -2.81 -0.01; Nb -2.46 1.37 0.01; Si -1.24 -2.01 2.18; Si -2.36 -0.06 -2.18; Si 2.37 -0.05 -2.19; Si 1.14 2.08 2.19"}}, "added, as an interstitial": {"solution energy, eV": {"r²SCAN": 1.81, "PBEsol": 1.38, "RPBE": 1.47, "optB86b-vdW": 1.32}, "agreement": "r²SCAN, PBEsol, RPBE and optB86b-vdW put it from 1.32 to 1.81 eV, a spread of 27% of r²SCAN's value.", "in r²SCAN": {"form": "The guest lies off the sites, 1.79 Å from the nearest.", "guest's nearest atoms' distances, Å": {"Si": [2.12, 2.12, 2.12, 2.12], "Nb": [2.67, 2.67, 2.67, 2.67]}, "guest's Bader charge, e": -1.46, "guest's Bader volume, Å³": 13.7, "guest's moment, μB": 1.14, "relaxation volume, Å³": 13.7, "guest's moment in the other methods, μB": {"PBEsol": 0.0, "RPBE": 0.26, "optB86b-vdW": 0.0}, "atoms around the guest (x y z from it, Å)": "Si -1.50 -0.78 -1.28; Si 1.50 0.78 -1.28; Si 1.50 -0.78 1.29; Si -1.50 0.78 1.29; Nb 1.24 -2.10 -1.08; Nb -1.24 2.10 -1.08; Nb -1.24 -2.10 1.09; Nb 1.24 2.10 1.09; Nb 0.00 0.00 -3.27; Nb 0.00 0.00 3.27", "strain energy of the fixed cell, eV": 0.05}}}, "compared": {"Nb-rich": {"lowest of these sites": {"r²SCAN": "Si site", "PBEsol": "Si site", "RPBE": "Si site", "optB86b-vdW": "Si site"}, "each route's highest saddle over the guest on its lowest site, eV": {"as an interstitial": {"r²SCAN": 3.26, "PBEsol": 2.93, "RPBE": 3.01, "optB86b-vdW": 2.87}, "by Nb vacancies": {"r²SCAN": 10.24, "PBEsol": 9.44, "RPBE": 9.17, "optB86b-vdW": 9.16}}, "lowest of these routes": {"r²SCAN": "as an interstitial", "PBEsol": "as an interstitial", "RPBE": "as an interstitial", "optB86b-vdW": "as an interstitial"}}, "Si-rich": {"lowest of these sites": {"r²SCAN": "Nb site", "PBEsol": "Nb site", "RPBE": "Nb site", "optB86b-vdW": "Nb site"}, "each route's highest saddle over the guest on its lowest site, eV": {"as an interstitial": {"r²SCAN": 3.13, "PBEsol": 3.9, "RPBE": 3.34, "optB86b-vdW": 3.35}, "by Nb vacancies": {"r²SCAN": 6.9, "PBEsol": 6.45, "RPBE": 6.33, "optB86b-vdW": 6.45}}, "lowest of these routes": {"r²SCAN": "as an interstitial", "PBEsol": "as an interstitial", "RPBE": "as an interstitial", "optB86b-vdW": "as an interstitial"}}}, "notes_on_the_results": {"doubts": ["The route by Nb vacancies has doubts, which its own record lists."]}, "run_times": ["r²SCAN relaxation of the perfect supercell, in our DFT code (162 atoms): 75 s on 16 vCPUs (AMD EPYC).", "r²SCAN single points at the full cutoff, on the fine mesh with a search for lower electronic states, and on the coarse mesh, in our DFT code, 6 runs (162 to 163 atoms): 34 to 53 s each on one H100.", "single points in PBEsol, RPBE, optB86b-vdW, in our DFT code, 4 runs (162 to 163 atoms): 11 to 133 s each on one H100.", "relaxations of a reference crystal or molecule in each functional, in our DFT code, 8 runs (1 to 9 atoms): 6 to 70 s each on 8 vCPUs (AMD EPYC, AMD EPYC 9755).", "a search for single sites' forms with the learned potential PET-OMat-S 1.0, which only proposes structures, 2 runs (162 atoms): 92 to 95 s each on 4 vCPUs (AMD EPYC).", "r²SCAN relaxations of one site, in our DFT code, 2 runs (162 atoms): 566 to 607 s each on 8 vCPUs (AMD EPYC 9755).", "a search for forms and paths with the learned potential PET-OMat-S 1.0, which only proposes structures (163 atoms): 464 s on 8 vCPUs (AMD EPYC).", "a stretch of the search for the lowest path, which is many r²SCAN relaxations and elastic bands, in our DFT code (163 atoms): 379 s on one H100."]}